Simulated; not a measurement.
{"formula": "KHoIn2I6", "space_group": "R3", "property": "relaxed structure and formation energy", "method": {"name": "r²SCAN+rVV10", "program": "our DFT code"}, "notes": ["A learned potential took the relaxation's first steps, and DFT finished it. No distortion of lower symmetry was looked for, except any that an order of spins or orbitals brings, so the crystal may be unstable against one.", "The values with spin–orbit coupling rest on a further run, with no atom moved. All the others leave it out. In our tests on six compounds, our DFT code and VASP differed by 0.01 eV per atom on average in the coupling's effect on the formation energy.", "The hull is built from a list of measured and predicted phases of these elements, in the same method. Most of those were relaxed by a learned potential and then loosely by DFT, which in a few left the potential's cell as it was.", "A label such as In1 counts that element's sites, in the structure's order.", "Our list of phases has no other structure of this formula, so none was compared.", "Ho is calculated as trivalent, with its 4f electrons held in the core, so their moment and levels are left out. Its PAW file is pslibrary's, regenerated with an added f projector that was set by agreement with VASP.", "Holding 4f in the core leaves false steps in formation energy from one lanthanide to the next. The energy above the hull mostly cancels these steps. A frozen 4f shell overstates the lanthanides' contraction. In our r²SCAN tests against measured cells, insulators' volumes were typically 2% too large with Pr or Nd and 1 to 2% too small with Dy to Tm, against 0.5% too large with Y, La or Lu.", "The gap in r²SCAN+rVV10 is usually too narrow, but the 4f levels that are left out, above all Pr's and Tb's, can really lie inside a wide gap, and make the real one narrower still.", "Its values with spin–orbit coupling are our DFT code's without it, plus the changes that VASP finds in r²SCAN, since our DFT code can't add it with our PAW files that hold 4f electrons in the core."], "values": {"formation_energy_eV_per_atom": -1.141, "energy_above_hull_meV_per_atom": 54, "band_gap_eV": 2.88, "gap_is_direct": false, "least_direct_gap_eV": 2.96, "density_g_per_cm3": 4.5, "volume_Å3_per_atom": 44.11, "magnetic_order_without_4f_moments": "none", "formation_energy_with_spin_orbit_eV_per_atom": -1.121, "band_gap_with_spin_orbit_eV": 2.8, "least_direct_gap_with_spin_orbit_eV": 2.87, "dimensions_of_bonding": 3, "is_polar": true, "nearest_neighbours_Å": {"Ho–I": 2.99, "K–I": 3.38, "In–I": 3.43}, "neighbours": {"K": "6 I (3 at 3.38 and 3 at 3.48 Å) [KI₆ octahedron, angles 81 to 105°]", "Ho": "6 I (3 at 2.99 and 3 at 3.03 Å) [HoI₆ octahedron, angles 86 to 95°]", "In1": "6 I (3 at 3.43 and 3 at 3.50 Å)", "In2": "6 I (3 at 3.43 and 3 at 3.50 Å) [InI₆ octahedron, angles 73 to 105°]", "I1": "1 Ho at 2.99 Å, 1 K at 3.48 Å and 2 In at 3.50 Å", "I2": "1 Ho at 3.03 Å, 1 K at 3.38 Å and 2 In at 3.43 Å"}, "lowest_mixture_of_other_formulas": [{"formula": "InI", "space_group": "Cmcm", "share_of_atoms": 0.4, "formation_energy_eV_per_atom": -0.522, "structure_is_from": "the Materials Project"}, {"formula": "K2HoI5", "space_group": "Pnma", "share_of_atoms": 0.4, "formation_energy_eV_per_atom": -1.659, "structure_is_by_analogy": true}, {"formula": "HoI3", "space_group": "R-3", "share_of_atoms": 0.2, "formation_energy_eV_per_atom": -1.611, "structure_is_by_analogy": true}], "energy_above_that_mixture_meV_per_atom": 54}, "structure": {"cell": {"a": 8.576, "c": 20.777}, "sites": [["K", "3a", 0, 0, 0], ["Ho", "3a", 0, 0, 0.4876], ["In", "3a", 0, 0, 0.2792], ["In", "3a", 0, 0, 0.7969], ["I", "9b", 0.0198, 0.4012, 0.2327], ["I", "9b", 0.0573, 0.6707, 0.0646]], "relaxed_in": "r²SCAN+rVV10", "before_relaxation": {"source": "a calculated one from the Alexandria database", "space_group": "R3", "cell": {"a": 8.584, "c": 22.434}, "sites": [["K", "3a", 0, 0, 0], ["Ho", "3a", 0, 0, 0.4923], ["In", "3a", 0, 0, 0.2979], ["In", "3a", 0, 0, 0.8064], ["I", "9b", 0.0226, 0.3903, 0.2325], ["I", "9b", 0.056, 0.6733, 0.0751]]}}, "notes_on_the_results": {"notes": ["Through its 6 I, Ho shares a face with 1 In, edges with 3 In, and corners with 3 In. Through its 6 I, In1 shares a face with 1 Ho, and corners with 3 Ho and 6 In (In–I–In 113 to 132°). Through its 6 I, In2 shares edges with 3 Ho, and corners with 6 In (In–I–In 113 to 132°). That count leaves out K.", "The formation energy is relative to bcc K, hcp Ho (taken without spin, though weak 5d moments would lower that metal by about 20 meV per atom in r²SCAN with 4f frozen), fcc In and solid I₂.", "No moments survive from a start with parallel spins.", "The band gap is indirect, from Γ to the zone-boundary point k = (0.5, 0, 0.5). The least direct gap lies at Γ. Here k is in the reciprocal axes of the conventional cell.", "In VASP's r²SCAN, the gap with spin–orbit coupling is 2.84 eV, against 2.92 eV without it."], "on_the_method": {"known_error": "On compounds with a large volume per atom in our tests, it missed measured formation enthalpies by 0.06 eV per atom and volumes by 1.7% on average. Its competing phases and elements may have used any of our builds. Put on one zero, their energies agreed within 0.13 meV per atom in nine of ten, but about one magnetic run in fifty ended in another state."}}, "run_times": {"relaxation_and_ground_state": ["The learned potential PET-OMat, first guess at the structure, which DFT may not use (10 atoms): 8 s on 4 vCPUs (AMD EPYC).", "Our DFT code, r²SCAN+rVV10 single point (10 atoms, 25 k-points, spin-polarised): 10 s on 4 vCPUs (AMD EPYC).", "Our DFT code, r²SCAN+rVV10 relaxation, 3 runs (10 atoms): from 5 s (3×3×3 k-mesh, 2 steps) to 15 s (25 k-points, 7 steps) on 16 vCPUs, summing to 33 s.", "Our DFT code, r²SCAN+rVV10 single point with band energies (10 atoms, 3×3×3 k-mesh, bands at 44 k-points): 15 s on 16 vCPUs (Intel Xeon).", "Our DFT code, r²SCAN+rVV10 single point with band energies (10 atoms, 3×3×3 k-mesh, bands at 25 k-points): 15 s on 4 vCPUs (AMD EPYC)."]}}